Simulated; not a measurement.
{"formula": "Nb2MoO8", "space_group": "P1", "property": "point defect", "of": {"defect": "interstitial H"}, "method": {"name": "r²SCAN supercell at one k-point, searched from several starting structures in PBEsol, corrected for its size, and set against HSE06's band edges", "program": "VASP 6.6.1, with our DFT code for the band edges and the permittivity, and pydefect 0.10.1 for the correction", "known_error": "Hydrogen's levels were 0.07 eV from measured ones on average in eight semiconductors, though in wide gaps it came out deep where a shallow state is also seen; formation energies were 0.5 eV off for Schottky and Frenkel pairs, nearly all in halides, and a like calculation of neutral oxygen vacancies was 0.8 eV off."}, "notes": ["Charges from +1 to −1 were calculated, in a supercell of 88 atoms whose images lie 11.1 Å apart. There, at one mean-value k-point, away from Γ, VASP relaxed eleven defect structures with PBEsol, and then, with r²SCAN, the best at each charge that the defect held. A relaxation stops, often at its first step in the second functional, once it is predicted to gain under 4 meV more in the first or 8 meV in the second, and that gain is counted. One that runs out of steps may have up to 50 meV left. The size correction (after Kumagai and Oba) uses a static permittivity of 11 to 36 by axis.", "Only its likeliest places were calculated, so a lower one may have been missed. Only the nearest neighbours are listed, so longer bonds may be left out. In such a compound of Mo and Nb, HSE06's gap may be too wide as well as too narrow, and the levels' depths err with it. The edges' error also passes into the formation energies of charged states, and of those with a shallow or localised carrier.", "The remaining notes are on the crystal's structure and ground state.", "The gap in r²SCAN is typically 20 to 30% too narrow, by our tests."], "caution": "Some of these results are doubtful; see the notes after them.", "structure": {"cell": {"a": 3.855, "b": 3.982, "c": 10.274, "alpha": 89.59, "beta": 79.19, "gamma": 89.85}, "sites": [["Nb", "1a", 0, 0, 0], ["Nb", "1a", 0.3686, 0.1323, 0.2625], ["Mo", "1a", 0.2764, 0.1532, 0.6317], ["O", "1a", 0.1059, 0.0658, 0.8135], ["O", "1a", 0.238, 0.5828, 0.6315], ["O", "1a", 0.2877, 0.0742, 0.4492], ["O", "1a", 0.3681, 0.5784, 0.2603], ["O", "1a", 0.4761, 0.0607, 0.0486], ["O", "1a", 0.7226, 0.0939, 0.6315], ["O", "1a", 0.8936, 0.072, 0.2135], ["O", "1a", 0.9983, 0.5542, 0.0014]], "relaxed_in": "r²SCAN", "starting_structure": "a calculated one from the Alexandria database"}, "values": {"host_band_gap_eV": 3.29, "stable_charges": [1, 0], "further_charges_may_be_stable": true, "transition_levels": [{"charges": "+1/0", "above_valence_band_eV": null, "below_conduction_band_eV": null}], "formation_energy_with_fermi_level_at_valence_band_top_eV": {"+1": -2.1, "0": null}, "formation_energy_with_fermi_level_in_mid_gap_eV": -0.45, "growth_for_these_energies": {"favours_the_defect": "most", "chemical_potentials_from_elements_at_0_K_eV": {"H": -0.96}, "in_equilibrium_with": ["the phases into which the crystal would decompose, in its place", "solid MoO₃ from the Materials Project", "solid Mo₉O₂₆ from the Materials Project", "solid MoO₃·2H₂O from the Materials Project"]}}, "ground_state": {"method": "r²SCAN", "program": "our DFT code", "energy_above_hull_meV_per_atom": 14, "magnetic_order": "none"}, "notes_on_the_results": {"notes": ["Aligned by the mean electrostatic potential, HSE06's valence-band top lies 0.69 eV below r²SCAN's, and its conduction-band bottom 0.30 eV above r²SCAN's, whose gap is 2.30 eV with the supercell's settings. Unless it is said below, a deep level stays put while those edges move, so its depth changes by that edge's shift.", "The level (+1/0) isn't settled: at a charge of 0, not every starting structure settled in the search for a distortion that traps its electron. It isn't known whether the defect can turn negative.", "At a charge of +1, it has 1 O at 0.98 Å.", "These energies put the crystal 14 meV per atom above its competing phases of other formulas, which is within the functional's error, so it is taken as level with them, which narrows the chemical potentials' range or fixes them. From H₂ gas at 1000 K and 1 bar, whatever else that would form, H⁺ costs −2.35 eV with the Fermi level at the valence-band top.", "These further numbers aren't settled. By r²SCAN's own states, at +1, 0 and −1, (+1/0) lies 0.42 eV inside the conduction band. A carrier in a wide orbital is counted from its band edge there, and moves with it from r²SCAN to HSE06. The energy of so spread an electron depends on the cell. At its one k-point, the perfect crystal's lowest empty level lies 0.27 eV above the conduction-band bottom. At a charge of 0 the search for a trapped electron found one that is bound by 0.48 eV, but without the electron that structure relaxes in PBEsol to 0.12 eV below the counted one at +1. The distortion that traps the electron costs 0.72 eV, so that its light would peak at 2.09 eV.", "These numbers aren't settled, and are only for information. With the Fermi level at the valence-band top, the formation energy came out at 1.16 eV or less at a charge of 0. A bound isn't a run's energy, but that of the next charge with a weakly bound carrier added.", "With the Fermi level at the valence-band top, the formation energy is 5.32 eV at a charge of −1. By these runs that charge is never stable, and in a larger cell the defect may not keep it.", "H₂ and O₂ are taken as no richer than at 1000 K and 1 bar, and all else is at 0 K. Steam and hydrogen's other gaseous compounds are counted only as solids at 0 K, so in a crystal that hydrogen reduces easily the true formation energy is higher. With the Fermi level less than 2.10 eV above the valence-band top its energy is below zero, so it would form until it had pushed the Fermi level back."]}, "run_times": {"this_property": ["Our DFT code, r²SCAN single point (11 atoms, 60 k-points): 9 s on 4 vCPUs (AMD EPYC).", "Our DFT code, HSE06 single point with band energies (11 atoms, 60 k-points, bands at 4 k-points): 82 s on 16 vCPUs (AMD EPYC).", "Our DFT code, r²SCAN single point with band energies (11 atoms, 128 k-points, bands at 4 k-points): 18 s on 4 vCPUs (AMD EPYC).", "Our DFT code, r²SCAN DFPT Γ-point phonons, permittivity and Born charges with their ground state (11 atoms, 112 k-points, further k-points of its own for the field's response): 43 s on 16 vCPUs (AMD EPYC).", "pydefect, finite-size charge corrections, 15 runs: 2 to 6 s each on 4 vCPUs (AMD EPYC), summing to 46 s.", "Its runs, timed or not, include those on the perfect crystal, and any on an element, but not those behind its hull of competing phases."]}}